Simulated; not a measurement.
{"material": "amorphous Ni₅₂B₄₀P₈", "nominal_atomic_percent": {"B": 40.0, "Ni": 52.0, "P": 8.0}, "how_its_cells_were_made": "The learned potential PET-MAD-S 1.6 cooled 6 melts of about 100 atoms (starting temperature 2100 to 2500 K) at 57 to 70 K/ps, with its pressure corrected to DFT's, to 45% of their starting temperature, and then to 300 K in a few ps. VASP, in r²SCAN at one k-point, without spin, then relaxed each glass's atoms and volume at 0 K. So fast a quench leaves more disorder than a real glass has, and the composition may really crystallise or unmix.", "cell": "Number 4 of 6. One cell's values scatter about the glass's.", "atoms_in_the_cell": {"B": 40, "Ni": 52, "P": 8}, "structure": {"method": "A learned potential's quench, relaxed in r²SCAN by VASP.", "cubic_cell_side_angstrom": 9.688, "positions_angstrom": {"B": [[2.87, 3.71, 0.7], [9.46, 5.95, 7.99], [8.77, 2.11, 2.79], [4.16, 3.72, 6.87], [5.87, 6.84, 9.68], [0.26, 2.1, 1.45], [1.64, 7.46, 4.07], [4.36, 6.35, 2.58], [4.13, 8.71, 8.09], [2.76, 4.61, 6.01], [3.13, 5.3, 7.71], [6.58, 5.51, 7.03], [6.46, 1.58, 6.87], [9.48, 0.59, 2.1], [7.16, 0.98, 9.12], [6.36, 7.78, 5.82], [6.18, 3.75, 9.62], [4.53, 6.22, 0.85], [1.92, 2.57, 1.49], [7.97, 8.81, 5.61], [5.06, 5.43, 3.99], [5.75, 3.21, 1.47], [6.11, 4.07, 4.29], [7.85, 9.13, 9.4], [5.42, 2.73, 3.06], [2.28, 4.8, 9.2], [5.11, 0.47, 7.62], [0.5, 7.58, 7.11], [3.23, 7.85, 4.7], [7.83, 0.87, 5.82], [6.75, 2.22, 0.51], [3.07, 1.33, 4.25], [3.55, 3.77, 8.71], [4.0, 9.57, 4.55], [7.23, 7.66, 8.79], [7.06, 2.38, 2.29], [4.77, 1.39, 4.02], [9.17, 4.06, 8.58], [3.55, 7.13, 7.57], [7.83, 2.53, 6.35]], "Ni": [[3.42, 7.87, 0.09], [5.04, 2.5, 8.27], [1.17, 4.64, 7.43], [3.44, 0.66, 8.89], [4.52, 5.74, 6.13], [7.49, 2.88, 8.38], [8.23, 7.02, 3.38], [5.22, 7.98, 1.7], [5.16, 7.46, 4.13], [1.09, 4.19, 4.94], [6.11, 9.59, 4.87], [5.19, 5.01, 8.48], [4.41, 8.56, 6.18], [1.77, 6.68, 8.52], [2.16, 8.77, 7.34], [5.65, 7.23, 7.69], [2.61, 5.79, 1.3], [4.12, 3.6, 4.72], [3.7, 1.95, 2.3], [9.32, 7.78, 8.96], [4.5, 1.55, 6.06], [8.38, 0.16, 3.82], [2.53, 2.61, 7.24], [7.61, 5.58, 8.85], [2.1, 6.67, 6.05], [5.68, 9.21, 9.39], [9.22, 0.88, 9.49], [7.42, 0.41, 1.5], [1.94, 9.39, 4.75], [4.28, 4.33, 2.3], [6.28, 5.25, 1.25], [6.81, 5.77, 5.04], [6.73, 2.18, 4.38], [1.0, 3.01, 9.43], [1.35, 2.09, 3.33], [3.01, 5.8, 4.03], [2.95, 8.02, 2.62], [0.32, 5.42, 0.26], [0.45, 8.44, 2.65], [1.67, 0.47, 1.13], [8.05, 7.08, 6.83], [0.01, 7.76, 5.16], [9.58, 9.59, 6.8], [0.71, 5.95, 2.98], [7.55, 7.52, 1.1], [9.69, 2.43, 7.25], [6.1, 3.68, 6.3], [8.03, 4.1, 3.41], [7.04, 9.34, 7.41], [8.41, 3.52, 0.92], [8.41, 4.55, 6.7], [9.11, 2.27, 4.86]], "P": [[3.93, 0.05, 1.29], [6.82, 8.58, 3.0], [9.08, 5.59, 4.88], [8.46, 5.57, 1.78], [2.05, 4.17, 2.89], [1.34, 0.93, 8.33], [1.28, 7.6, 0.86], [1.39, 1.72, 5.54]]}}, "density": {"method": "The volume that VASP's r²SCAN gave after the learned potential's quench.", "known_error": "Against 31 measured amorphous metals it was 3% high on average, and its root-mean-square error in a change was 9%.", "g_per_cm3": 6.82}, "resistivity": {"method": "Calculated by the Kubo–Greenwood formula, in r²SCAN without spin, by our plane-wave PAW DFT code, at 500 eV on a shifted 3×3×3 mesh. The formula's delta function is broadened to a half-width of 0.1 eV at 1/e of its height. The conductivity is averaged over the axes. The structure is VASP's relaxed one, with no thermal motion, so the temperature enters only by the Fermi function. Spin–orbit coupling, localisation beyond the cell, and a real sample's impurities, voids and surfaces are left out.", "known_error": "It narrowly missed our bar on 93 measured amorphous metals with under 40% of Mn, Fe and Co. It was about 10% low on average, and the root-mean-square error of the logarithm was 26% (32% among films), against 53% for one constant. By a split made afterwards, the 71 that are based on transition metals give 21% against 28%, with 83% of clearly different pairs in the right order, where our bar is 85%. All ten that measure over 300 µΩ cm came out at 0.4 to 0.7 of that. Only one of the 93 held nitrogen, and none was a boride or phosphide of an early transition metal.", "at_300_k_microohm_cm": 209.0, "at_other_broadenings_microohm_cm": {"0.05 eV": 219.0, "0.2 eV": 209.0, "0.4 eV": 194.0}, "notes_on_the_results": {"cautions": ["The ten checked alloys that were calculated at over 200 µΩ cm came out at 0.5 to 1.4 of their measured values, and mostly too low."]}}, "density_of_states": {"method": "Our sums over the same levels, in r²SCAN without spin, by our plane-wave PAW DFT code, each broadened by exp(−x²/s²) with s = 0.15 eV, and counting both spins.", "known_error": "It wasn't checked against measurements. A measured Sommerfeld coefficient is larger than the bare one, by the electrons' coupling to vibrations and spins.", "at_the_fermi_level_per_ev_and_atom": 0.35}, "run_times": ["r²SCAN ground state and Kubo–Greenwood sums in our DFT code (100 atoms): 106 s on 16 vCPUs (AMD EPYC)."]}